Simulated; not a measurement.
{"formula": "ZrTa2B6", "space_group": "P6/mmm", "property": "Bader charges", "method": {"name": "r²SCAN, with Bader's analysis of the density", "program": "our DFT code", "known_error": "In our tests on over 100 crystals, our DFT code's and VASP's mean charges of an element differed by 0.01 e in the median, and by about 0.3 e at most, in perchlorates, where our DFT code's match a calculation with all the electrons."}, "notes": ["A Bader charge is not an oxidation state: in a salt it's usually smaller, and in an alloy it also counts how the atoms share the space.", "Our own script averages the atoms' charges, and gives any maximum of the density on a bond between two like atoms of a non-metal or metalloid to those atoms.", "Electrons between the atoms, as in an electride, count as an atom's unless the density has a maximum there.", "The values leave out spin–orbit coupling."], "values": {"mean_charges_e": {"Zr": 1.63, "Ta": 1.51, "B": -0.77}, "mean_basin_volumes_Å3": {"Zr": 11.0, "Ta": 11.8, "B": 8.4}}, "structure": {"cell": {"a": 5.395, "c": 3.376}, "sites": [["Zr", "1a", 0, 0, 0], ["Ta", "2c", "1/3", "2/3", 0], ["B", "6k", 0.3361, 0, 0.5]], "relaxed_in": "r²SCAN", "starting_structure": "a calculated one from the Alexandria database"}, "ground_state": {"method": "r²SCAN", "program": "our DFT code", "energy_above_hull_meV_per_atom": 38, "magnetic_order": "none"}, "run_times": {"this_property": ["Our DFT code, r²SCAN single point with Bader charges (9 atoms, 1,215 k-points): 25 s on 4 vCPUs (AMD EPYC)."]}}